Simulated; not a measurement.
{"title": "SiHCl* → Si* + HCl(g), bridging neighbouring atoms of two dimers in one row (Si and Si) on otherwise H-covered Si(001)-2×1", "sort": "elimination from an adsorbed fragment", "process": "epitaxy on Si from the vapour, or its doping, pretreatment or contamination", "equation": "SiHCl* → Si* + HCl(g)", "surface": "H-covered Si(001)-2×1: rows of dimers, eight to a cell. Each dangling bond bears H, except at the reacting site. The site is neighbouring atoms of two dimers in one row (Si and Si), which the group bridges. In the equation, * marks a group on the surface.", "series": [{"series": "elimination from an adsorbed fragment, as the reaction changes (crystal: Si; face: (001)-2×1; cover of the other sites: H; bridging neighbouring atoms of two dimers in one row (Si and Si))", "what_changes": "the reaction", "here": "SiHCl* → Si* + HCl(g)"}, {"series": "elimination from an adsorbed fragment, as the site changes (reaction: SiHCl* → Si* + HCl(g); crystal: Si; face: (001)-2×1; cover of the other sites: H)", "what_changes": "the site", "here": "bridging neighbouring atoms of two dimers in one row (Si and Si)"}, {"series": "elimination from an adsorbed fragment, as the cover of the other sites changes (reaction: SiHCl* → Si* + HCl(g); crystal: Si; face: (001)-2×1; bridging neighbouring atoms of two dimers in one row (Si and Si))", "what_changes": "the cover of the other sites", "here": "H"}, {"series": "elimination from an adsorbed fragment, as the crystal changes (reaction: SiHCl* → Si* + HCl(g); face: (001)-2×1; cover of the other sites: H; site: neighbouring atoms of two dimers in one row, bridged)", "what_changes": "the crystal", "here": "Si, bridging neighbouring atoms of two dimers in one row (Si and Si)"}, {"series": "elimination from an adsorbed fragment, as the top layers change (reaction: SiHCl* → Si* + HCl(g); crystal: Si; face: (001)-2×1; cover of the other sites: H; site: neighbouring atoms of two dimers in one row, bridged)", "what_changes": "the top layers", "here": "the crystal's own, bridging neighbouring atoms of two dimers in one row (Si and Si)"}], "method": {"slab": "The slab has 7 atomic layers, and was built at the bulk's r²SCAN+rVV10 lattice constants. Its lowest two layers are held, as is the underside's ending of H. The top's reconstruction and cover were chosen, and weren't tested against others. For this record DFT relaxed all but the 64 held atoms of the slab's 161 (Si₁₁₃H₄₇Cl), in a periodic cell of 15.37 by 15.37 Å at 90° (2.36 nm²) that is 25 Å high.", "dft": "Plane-wave PAW DFT in our DFT code, with a cutoff of 510 eV (around which the plane waves fade out), the single k-point (0.25, 0.25), Gaussian smearing of 0.02 eV and a dipole correction. Each gas is one molecule in a box, at the same cutoff. Structures were converged on r²SCAN+rVV10's own forces, to 0.03 eV/Å unless a doubt says otherwise, by our optimiser, in which a learned potential only chooses the next point. Each energy is then a single point with a search for lower electronic states, magnetic ones included. The values in HSE06-D3(BJ), rev-vdW-DF2, RPBE and ωB97M-V are such single points on r²SCAN+rVV10's structures, and not those methods' own minima or saddles. RPBE has no dispersion term, so can put a state that dispersion binds, as it does a large adsorbed molecule, far too high.", "search": "Paths were searched with the potential PET-MAD (PET-MAD-S 1.6, learned from r²SCAN without spin), with D3(BJ) added. From 1 choice of reacting atoms it relaxed 95 poses with the bonds half made, tried to climb from 1 of them to saddles, and drove the bonds from 10 other starts, and found 9 paths, repeats included. 2 of the lowest paths were then tried in DFT. The record gives one that runs downhill from the gas if there is one, and otherwise the lowest, preferring those without side reactions. Each saddle has a negative curvature in DFT, and was followed down on both sides. A lower path, or another reaction altogether, may exist.", "zero_point_terms": "They are harmonic, from the vibrations of 5 atoms at and around the reacting bonds, with all the others held. Each is for r²SCAN+rVV10's own states, and needn't suit a method whose value is between others. "}, "known_errors": ["This sort of step hasn't been checked against measurements. Where 17 of our saddles' energies from the gas were set against experiments, mostly for small molecules on silicon and metals, r²SCAN+rVV10 was off by 0.38 eV on average (70% of their mean size), and too low in 16. On the same structures the error was 0.30 eV (55%) in rev-vdW-DF2, 0.28 eV (51%) in RPBE.", "In 94 random steps of this kind, a second search with two to four times the tries found a path more than 0.1 eV lower, or one with no barrier, in 6, where barriers averaged 1.0 eV. Six slower ones hadn't ended, and neither search can find a mechanism that wasn't among its routes.", "On our structures, mostly of non-metals, VASP's single points repeated 133 of r²SCAN+rVV10's barriers to 0.008 eV on average (1% of their mean size), and 159 reaction energies to 0.012 eV (1%). A finer k-mesh moved such values by under 0.01 eV on average (under 1%), and by 0.17 eV at most.", "Energies are electronic ones, extrapolated to no smearing, with no zero-point, thermal or entropy terms and no spin–orbit coupling. They hold for this slab and coverage, and the slab's size wasn't varied for this case."], "reacting_bonds": {"site_and_mechanism": "the group's Cl leaves with one of its own H atoms", "bonds_to_form": ["Cl160–H161"], "bonds_to_break": ["Si159–Cl160", "Si159–H161"]}, "outcome": "One saddle was found on the path.", "values": [{"quantity": "barrier", "definition": "The energy of the saddle less that of the surface before the step.", "eV": {"r²SCAN+rVV10": 2.46, "HSE06-D3(BJ)": 2.58, "rev-vdW-DF2": 2.28, "RPBE": 2.27, "ωB97M-V": 2.91}, "agreement": "The slab's 4 methods with dispersion span 0.63 eV, or 26% of r²SCAN+rVV10's value.", "zero_point_term_to_add_eV": {"r²SCAN+rVV10": -0.11}}, {"quantity": "reverse barrier", "definition": "The energy of the saddle less that of the path's end.", "eV": {"r²SCAN+rVV10": 0.42, "HSE06-D3(BJ)": 0.6, "rev-vdW-DF2": 0.41, "RPBE": 0.43, "ωB97M-V": 0.73}, "agreement": "The slab's 4 methods with dispersion span 0.32 eV, or 76% of r²SCAN+rVV10's value.", "zero_point_term_to_add_eV": {"r²SCAN+rVV10": -0.06}}, {"quantity": "reaction energy", "definition": "The energy of the products apart less that of the surface before the step. It's negative where the step releases energy. The surface after was relaxed from this path's end, and may not be in its lowest form.", "eV": {"r²SCAN+rVV10": 2.25, "HSE06-D3(BJ)": 2.23, "rev-vdW-DF2": 2.07, "RPBE": 1.86, "ωB97M-V": 2.34}, "agreement": "The slab's 4 methods with dispersion agree on the sign, and span 0.27 eV, or 12% of r²SCAN+rVV10's value. RPBE, without dispersion, has the same sign as r²SCAN+rVV10.", "zero_point_term_to_add_eV": {"r²SCAN+rVV10": -0.08}}, {"quantity": "reaction energy before anything leaves", "definition": "The energy of the path's end less that of the surface before the step.", "eV": {"r²SCAN+rVV10": 2.04, "HSE06-D3(BJ)": 1.98, "rev-vdW-DF2": 1.87, "RPBE": 1.84, "ωB97M-V": 2.18}, "agreement": "The slab's 4 methods with dispersion agree on the sign, and span 0.31 eV, or 15% of r²SCAN+rVV10's value. RPBE, without dispersion, has the same sign as r²SCAN+rVV10.", "zero_point_term_to_add_eV": {"r²SCAN+rVV10": -0.05}}, {"quantity": "desorption energy of what leaves", "definition": "The energy of the products apart less that of the path's end. It includes the surface's relaxation afterwards, and no barrier to it was searched for.", "eV": {"r²SCAN+rVV10": 0.21, "HSE06-D3(BJ)": 0.25, "rev-vdW-DF2": 0.2, "RPBE": 0.02, "ωB97M-V": 0.16}, "agreement": "The slab's 4 methods with dispersion agree on the sign, and span 0.09 eV, or 43% of r²SCAN+rVV10's value.", "zero_point_term_to_add_eV": {"r²SCAN+rVV10": -0.03}}], "rate_constants": {"about": "log₁₀ of rates in s⁻¹ over one saddle at one site, by harmonic transition-state theory. Each takes its method's energies, and r²SCAN+rVV10's quantum vibrations of the atoms that the zero-point terms cover, with those under 50 cm⁻¹ raised to that. The spread is that of the methods with dispersion. It isn't the whole error, since tunnelling, other paths, anharmonic motion and the other atoms' entropy are left out. None is given where a barrier is too low for the theory, or from a molecule that the method binds by under 3kT. They haven't been checked against measurements, and aren't rates of growth or etching.", "tables": [{"of": "From the surface before the step over the saddle.", "rates": [{"celsius": 400, "log10_per_second": {"r²SCAN+rVV10": -4.1, "HSE06-D3(BJ)": -5.0, "rev-vdW-DF2": -2.7, "RPBE": -2.7, "ωB97M-V": -7.5}, "spread_in_decades": 4.8}, {"celsius": 600, "log10_per_second": {"r²SCAN+rVV10": 0.0, "HSE06-D3(BJ)": -0.7, "rev-vdW-DF2": 1.1, "RPBE": 1.1, "ωB97M-V": -2.6}, "spread_in_decades": 3.7}, {"celsius": 800, "log10_per_second": {"r²SCAN+rVV10": 2.6, "HSE06-D3(BJ)": 2.1, "rev-vdW-DF2": 3.5, "RPBE": 3.5, "ωB97M-V": 0.5}, "spread_in_decades": 3.0}, {"celsius": 1000, "log10_per_second": {"r²SCAN+rVV10": 4.4, "HSE06-D3(BJ)": 3.9, "rev-vdW-DF2": 5.1, "RPBE": 5.1, "ωB97M-V": 2.6}, "spread_in_decades": 2.5}]}, {"of": "Backwards from the path's end over the saddle. The molecule can desorb instead, so this doesn't rank gases by how readily they react.", "rates": [{"celsius": 400, "log10_per_second": {"r²SCAN+rVV10": 9.7, "HSE06-D3(BJ)": 8.3, "rev-vdW-DF2": null, "RPBE": null, "ωB97M-V": null}}, {"celsius": 600, "log10_per_second": {"r²SCAN+rVV10": null, "HSE06-D3(BJ)": 9.3, "rev-vdW-DF2": null, "RPBE": null, "ωB97M-V": null}}]}]}, "notes": ["The search met a form of the surface 0.11 eV below the one that it began from, and energies count from the lower. A state that doesn't share that form may be too high by about as much."], "states": {"about": "All of these are r²SCAN+rVV10's, unless a key names another method. An atom's number is its place in the cell, and a bonded neighbour is any atom within about 1.3 times the sum of the covalent radii, which at a saddle can be a mere contact. Energies count from the surface before the step, with any arriving gas far away. An imaginary wavenumber is from DFT's curvature along a direction that the optimiser's model gave, so its size is a lower limit. Stiff vibrations are the harmonic ones above 1300 cm⁻¹, of the atoms around the reacting bonds alone. Bader's charges are left out where their basins were doubtful, and on a slab with covalent bonds between like atoms, where their signs can mislead. Löwdin's are on another scale, and are too positive by the electrons that their orbitals miss, as their mean shows. A slab's gap and edges are those of the whole thin slab at its k-points, surface states and underside included, so they aren't the material's own. Those points omit Γ, so they can overstate even the slab's gap, and serve only to compare states. Where a molecule has no bound empty level, its LUMO is a state of its box. The dipole is the whole cell's, and is positive where its positive end is on top.", "in_order": [{"state": "the surface before the step", "is": "a minimum", "energy_eV": 0.0, "lengths_Å": {"Cl160–H161": 2.88, "Si159–Cl160": 2.07, "Si159–H161": 1.49}, "stiff_vibrations_per_cm": [2140], "bonded_neighbours_Å": {"Si159": "H161 1.49, Cl160 2.07, Si11 2.39, Si15 2.39, Si27 2.93", "Cl160": "Si159 2.07", "H161": "Si159 1.49"}, "loewdin_charges_e": {"Si159": 0.52, "Cl160": -0.24, "H161": -0.08, "mean of all atoms": 0.04}, "gap_eV": {"r²SCAN+rVV10": 1.96, "HSE06-D3(BJ)": 2.41}, "band_edges_from_the_vacuum_eV": {"r²SCAN+rVV10": {"highest_filled": -5.53, "lowest_empty": -3.58}, "HSE06-D3(BJ)": {"highest_filled": -5.79, "lowest_empty": -3.38}}, "dipole_e_Å": -0.01}, {"state": "the path's start", "is": "a minimum", "energy_eV": 0.0, "lengths_Å": {"Cl160–H161": 2.88, "Si159–Cl160": 2.07, "Si159–H161": 1.49}, "stiff_vibrations_per_cm": [2140], "bonded_neighbours_Å": {"Si159": "H161 1.49, Cl160 2.07, Si11 2.39, Si15 2.39, Si27 2.93", "Cl160": "Si159 2.07", "H161": "Si159 1.49"}, "loewdin_charges_e": {"Si159": 0.52, "Cl160": -0.24, "H161": -0.08, "mean of all atoms": 0.04}, "gap_eV": {"r²SCAN+rVV10": 1.96, "HSE06-D3(BJ)": 2.41}, "dipole_e_Å": -0.01}, {"state": "the saddle", "is": "a saddle", "energy_eV": 2.46, "lengths_Å": {"Cl160–H161": 1.66, "Si159–Cl160": 2.8, "Si159–H161": 1.62}, "angles_deg": {"Si159–Cl160–H161": 31, "Si159–H161–Cl160": 117}, "imaginary_wavenumber_per_cm": 811, "stiff_vibrations_per_cm": [1467], "bonded_neighbours_Å": {"Si159": "H161 1.62, Si15 2.33, Si11 2.33, Si27 2.52", "Cl160": "H161 1.66", "H161": "Si159 1.62, Cl160 1.66"}, "loewdin_charges_e": {"Si159": 0.17, "Cl160": -0.38, "H161": 0.12, "mean of all atoms": 0.04}, "gap_eV": {"r²SCAN+rVV10": 1.66, "HSE06-D3(BJ)": 2.1}, "dipole_e_Å": -0.46}, {"state": "the path's end", "is": "a minimum", "energy_eV": 2.04, "lengths_Å": {"Cl160–H161": 1.31, "Si159–Cl160": 3.67, "Si159–H161": 2.4}, "stiff_vibrations_per_cm": [2445], "bonded_neighbours_Å": {"Si159": "Si11 2.36, Si15 2.36, Si27 2.43", "Cl160": "H161 1.31", "H161": "Cl160 1.31"}, "loewdin_charges_e": {"Si159": -0.04, "Cl160": -0.22, "H161": 0.21, "mean of all atoms": 0.04}, "gap_eV": {"r²SCAN+rVV10": 1.44, "HSE06-D3(BJ)": 1.88}, "dipole_e_Å": -0.15}, {"state": "the surface after the step", "is": "a minimum", "bonded_neighbours_Å": {"Si159": "Si11 2.37, Si15 2.37, Si27 2.42"}, "loewdin_charges_e": {"Si159": -0.02, "mean of all atoms": 0.04}, "gap_eV": {"r²SCAN+rVV10": 1.42, "HSE06-D3(BJ)": 1.86}, "band_edges_from_the_vacuum_eV": {"r²SCAN+rVV10": {"highest_filled": -5.09, "lowest_empty": -3.68}, "HSE06-D3(BJ)": {"highest_filled": -5.31, "lowest_empty": -3.45}}, "dipole_e_Å": 0.16}, {"state": "the leaving gas", "is": "a molecule of HCl", "lengths_Å": {"Cl160–H161": 1.28}, "stiff_vibrations_per_cm": [2973], "bonded_neighbours_Å": {"Cl160": "H161 1.28", "H161": "Cl160 1.28"}, "loewdin_charges_e": {"Cl160": -0.19, "H161": 0.28, "mean of all atoms": 0.05}, "homo_lumo_gap_eV": {"r²SCAN+rVV10": 7.77, "HSE06-D3(BJ)": 8.29}}]}, "structures": {"about": "Positions in Å of the reacting groups and the atoms that hold them, with the vacuum along +z. The slab is periodic in its plane, so two bonded atoms may be printed a cell apart. The minima and saddles are r²SCAN+rVV10's.", "the path's start": "Si11 8.42 7.87 14.97; Si15 8.42 11.34 14.97; Si27 7.86 9.61 13.47; Si159 7.57 9.61 16.39; Cl160 7.85 9.61 18.44; H161 6.10 9.61 16.15", "the saddle": "Si11 8.45 7.83 14.97; Si15 8.45 11.39 14.97; Si27 7.81 9.61 13.49; Si159 7.31 9.61 15.97; Cl160 5.93 9.61 18.40; H161 5.88 9.61 16.74", "the path's end": "Si11 8.49 7.83 15.01; Si15 8.49 11.38 15.01; Si27 7.74 9.61 13.55; Si159 7.24 9.61 15.92; Cl160 4.65 9.61 18.52; H161 5.36 9.61 17.42"}, "run_times": ["relaxations with the learned potential PET-MAD and D3(BJ) (161 atoms): 65 s on 8 vCPUs (AMD EPYC).", "search for the step's paths with the learned potential PET-MAD and D3(BJ) (161 atoms): 1,749 s on 16 vCPUs (Intel Xeon).", "r²SCAN+rVV10 relaxation in our DFT code, with the learned potential PET-MAD choosing the steps, 2 runs (159 to 161 atoms): 67 to 87 s each on 16 vCPUs (AMD EPYC).", "r²SCAN+rVV10 single point in our DFT code, with a search for lower electronic states, 6 runs (159 to 161 atoms): 145 to 487 s each on 16 vCPUs (AMD EPYC).", "r²SCAN+rVV10 search for saddles and their ends in our DFT code, with the learned potential PET-MAD choosing the steps (161 atoms): 1,870 s on 16 vCPUs (AMD EPYC).", "r²SCAN+rVV10 relaxation of a molecule in our DFT code, with the learned potential PET-MAD choosing the steps (2 atoms): 10 s on 8 vCPUs (AMD EPYC).", "r²SCAN+rVV10 single point of a molecule in our DFT code, with a search for lower electronic states (2 atoms): 11 s on 8 vCPUs (AMD EPYC).", "rev-vdW-DF2 single point of a molecule in our DFT code, with a search for lower electronic states (2 atoms): 9 s on 8 vCPUs (AMD EPYC).", "RPBE single point of a molecule in our DFT code, with a search for lower electronic states (2 atoms): 5 s on 8 vCPUs (AMD EPYC).", "HSE06-D3(BJ) single point of a molecule in our DFT code, with a search for lower electronic states (2 atoms): 10 s on 8 vCPUs (AMD EPYC).", "ωB97M-V single point of a molecule in our DFT code, with a search for lower electronic states (2 atoms): 22 s on 8 vCPUs (AMD EPYC).", "rev-vdW-DF2 single point in our DFT code, with a search for lower electronic states (161 atoms): 101 s on 16 vCPUs (AMD EPYC).", "RPBE single point in our DFT code, with a search for lower electronic states (161 atoms): 58 s on 16 vCPUs (AMD EPYC).", "HSE06-D3(BJ) single point in our DFT code, with a search for lower electronic states (161 atoms): 21 s on one H100.", "ωB97M-V single point in our DFT code, with a search for lower electronic states (161 atoms): 62 s on one H200.", "rev-vdW-DF2 single points on 4 structures in our DFT code, with a search for lower electronic states (161 atoms): 328 s on 16 vCPUs (AMD EPYC).", "RPBE single points on 4 structures in our DFT code, with a search for lower electronic states (161 atoms): 476 s on 16 vCPUs (Intel Xeon).", "HSE06-D3(BJ) single points on 4 structures in our DFT code, with a search for lower electronic states (161 atoms): 73 s on one H200.", "ωB97M-V single points on 4 structures in our DFT code, with a search for lower electronic states (161 atoms): 245 s on one H200.", "r²SCAN+rVV10 force constants by finite differences in our DFT code, 5 runs (159 to 161 atoms): 212 to 517 s each on 16 vCPUs (AMD EPYC).", "r²SCAN+rVV10 force constants by finite differences in our DFT code (2 atoms): 20 s on 8 vCPUs (AMD EPYC)."]}